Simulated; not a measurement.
{"formula": "TlY2CuSe4", "space_group": "Cmcm", "property": "relaxed structure and formation energy", "method": {"name": "r²SCAN+rVV10", "program": "our DFT code"}, "notes": ["A learned potential took the relaxation's first steps, and DFT finished it. No distortion of lower symmetry was looked for, except any that an order of spins or orbitals brings, so the crystal may be unstable against one.", "The values with spin–orbit coupling rest on a further run, with no atom moved. All the others leave it out. In our tests on six compounds, our DFT code and VASP differed by 0.01 eV per atom on average in the coupling's effect on the formation energy.", "The hull is built from a list of measured and predicted phases of these elements, in the same method. Most of those were relaxed by a learned potential and then loosely by DFT, which in a few left the potential's cell as it was.", "In our tests the cohesive energies of 22 transition metals missed by 0.4 eV per atom on average, and a compound carries its elements' errors in proportion.", "Without spin–orbit coupling, which lowers free atoms of Tl, Pb, Bi and Po, the cohesive energy is too high.", "A label such as Se1 counts that element's sites, in the structure's order.", "The formation energy is relative to hcp Tl, hcp Y (ferromagnetic in r²SCAN+rVV10, unlike the real metal; the moments lower that metal by about 40 meV per Y atom), fcc Cu and trigonal Se.", "Our list of phases has no other structure of this formula, so none was compared.", "r²SCAN+rVV10 puts Cu's and Ag's filled d levels too high, so such a compound's gap is typically 0.6 to 1.1 eV too narrow, and can close."], "values": {"formation_energy_eV_per_atom": -1.532, "energy_above_hull_meV_per_atom": 0, "cohesive_energy_eV_per_atom": 4.78, "band_gap_eV": 0.98, "gap_is_direct": false, "least_direct_gap_eV": 1.27, "density_g_per_cm3": 6.25, "volume_Å3_per_atom": 25.29, "magnetic_order": "none", "formation_energy_with_spin_orbit_eV_per_atom": -1.512, "band_gap_with_spin_orbit_eV": 0.96, "least_direct_gap_with_spin_orbit_eV": 1.26, "dimensions_of_bonding": 3, "is_polar": false, "nearest_neighbours_Å": {"Cu–Se": 2.44, "Y–Se": 2.82, "Tl–Se": 3.19}, "neighbours": {"Tl": "6 Se (2 at 3.19 and 4 at 3.30 Å) [TlSe₆ trigonal prism; 2 more Se at 3.88 Å]", "Y": "6 Se at 2.82 to 2.92 Å [YSe₆ octahedron, angles 84 to 94°]", "Cu": "4 Se (2 at 2.44 and 2 at 2.45 Å) [CuSe₄ tetrahedron, angles 107 to 113°]", "Se1": "4 Y at 2.92 Å", "Se2": "2 Cu at 2.45 Å (113° apart), 2 Y at 2.82 Å and 2 Tl at 3.19 Å", "Se3": "1 Cu at 2.44 Å, 3 Y (2 at 2.83 and 1 at 2.87 Å) and 2 Tl at 3.30 Å"}, "shortest_distances_of_other_pairs_Å": {"Y–Cu": 3.36, "Tl–Cu": 3.76}, "lowest_mixture_of_other_formulas": [{"formula": "Tl2Y4Cu4Se9", "space_group": "C2/m", "share_of_atoms": 0.594, "formation_energy_eV_per_atom": -1.311, "structure_is_by_analogy": true}, {"formula": "TlYSe2", "space_group": "R-3m", "share_of_atoms": 0.25, "formation_energy_eV_per_atom": -1.608, "structure_is_from": "the Materials Project"}, {"formula": "Y2Se3", "space_group": "Fddd", "share_of_atoms": 0.156, "formation_energy_eV_per_atom": -2.192, "structure_is_from": "the Materials Project"}], "energy_above_that_mixture_meV_per_atom": -9}, "structure": {"cell": {"a": 4.078, "b": 13.94, "c": 14.234}, "sites": [["Tl", "4c", 0, 0.1112, 0.25], ["Y", "8f", 0, 0.3657, 0.0642], ["Cu", "4c", 0, 0.838, 0.25], ["Se", "4a", 0, 0, 0], ["Se", "4c", 0, 0.435, 0.25], ["Se", "8f", 0, 0.2662, 0.6124]], "relaxed_in": "r²SCAN+rVV10", "before_relaxation": {"source": "a calculated one from the Alexandria database", "space_group": "Cmcm", "cell": {"a": 4.115, "b": 14.134, "c": 14.415}, "sites": [["Tl", "4c", 0, 0.1126, 0.25], ["Y", "8f", 0, 0.3662, 0.0648], ["Cu", "4c", 0, 0.8385, 0.25], ["Se", "4a", 0, 0, 0], ["Se", "4c", 0, 0.4352, 0.25], ["Se", "8f", 0, 0.2648, 0.6113]]}}, "notes_on_the_results": {"notes": ["Through its 6 Se, Tl shares faces with 2 Tl, edges with 2 Y and 3 Cu, and corners with 12 Y and 2 Cu. Through its 6 Se, Y shares edges with 1 Tl, 5 Y and 2 Cu, and corners with 6 Tl, 3 Y (Y–Se–Y 140 to 180°) and 1 Cu. Through its 4 Se, Cu shares edges with 3 Tl and 4 Y, and corners with 2 Tl, 2 Y and 2 Cu (Cu–Se–Cu 113°).", "The relaxed crystal is itself among the listed phases, one from Alexandria.", "No moments survive from a start with parallel spins.", "The band gap is indirect, from Γ to the zone-boundary point k = (0, 1, 0). The least direct gap lies at the zone-boundary point k = (0, 1, 0). Here k is in the reciprocal axes of the conventional cell."], "on_the_method": {"known_error": "On compounds with a large volume per atom in our tests, it missed measured formation enthalpies by 0.06 eV per atom and volumes by 1.7% on average. Its competing phases and elements may have used any of our builds. Put on one zero, their energies agreed within 0.13 meV per atom in nine of ten, but about one magnetic run in fifty ended in another state."}}, "run_times": {"relaxation_and_ground_state": ["The learned potential PET-MAD, first guess at the structure, which DFT may not use (16 atoms): 12 s on 4 vCPUs (AMD EPYC).", "Our DFT code, r²SCAN+rVV10 single point, 2 runs (16 atoms): 18 s (40 k-points) and 38 s (24 k-points, spin-polarised) on 4 vCPUs (Intel Xeon).", "Our DFT code, r²SCAN+rVV10 single point (16 atoms, 96 k-points): 11 s on 16 vCPUs (Intel Xeon).", "Our DFT code, r²SCAN+rVV10 relaxation, 3 runs (16 atoms): from 7 s (96 k-points, 2 steps) to 17 s (48 k-points, 5 steps) on 16 vCPUs (Intel Xeon), summing to 39 s.", "Our DFT code, r²SCAN+rVV10 single point with band energies, 2 runs (16 atoms, 80 k-points): 11 s (bands at 8 k-points) and 27 s (bands at 84 k-points) on 16 vCPUs (Intel Xeon).", "Our DFT code, r²SCAN+rVV10+SOC single point with band energies (16 atoms, 40 k-points, bands at 10 k-points): 33 s on 16 vCPUs (Intel Xeon).", "Together these used 37 vCPU-minutes."]}}